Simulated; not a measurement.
{"formula": "NaAg2Cl5", "space_group": "Cmcm", "property": "orbital make-up of the electronic states", "method": {"name": "r²SCAN+rVV10, with Löwdin's projections of the states", "program": "our DFT code", "known_error": "In our tests on 61 crystals, our DFT code and VASP agreed within 0.05 eV on a centre and 1 point on a share nine times in ten, but another choice of orbitals often changes a share by 10 to 60% of itself, and typically moves a centre by 0.1 eV, or by 0.3 for an early metal's d and 0.7 for a metal's p."}, "notes": ["Our DFT code projects the states on free atoms' orbitals, made orthogonal by Löwdin's method, and our own script averages over energy, so counts and shares are approximate.", "A shell's centre is the mean energy of the middle 80% of its filled states, over all its element's atoms, and its marks are the means around their 10% and 90% points. Its count includes its share of the bonds, so a formally empty shell has one too.", "Energies are from the valence-band top, and states are counted down to −12 eV, or −17 for Cl 3p. A shell may have gaps between its marks, so its centre is a mean and needn't be a level. Weight in a distant band can pull a mark far out, and the centre too.", "The shares of the highest filled and the lowest empty state are means over any states that are degenerate with them. Those within 0.3 eV can differ, since a flatter band nearby can outweigh that state.", "The rest of the states lies in shells that aren't named, such as most elements' outer s, or in no orbital, as between the atoms. Most metals' empty p shells aren't projected on, so their neighbours' counts and shares take in part of that weight.", "The remaining notes are on the crystal's structure and ground state.", "r²SCAN+rVV10 can choose the wrong magnetic order, or give one to a crystal that really has none."], "caution": "The crystal's structure or ground state is in some doubt; see the notes after the results.", "values": {"filled_shells": {"Ag 4d": {"electrons_per_atom": 9.5, "centre_eV": -3.27, "lower_mark_eV": -4.8, "upper_mark_eV": -1.2}, "Cl 3p": {"electrons_per_atom": 5.5, "centre_eV": -2.45, "lower_mark_eV": -4.6, "upper_mark_eV": -0.8}}, "shares_within_0.3_eV_of_the_valence_band_top_percent": {"Cl 3p": 69, "Ag 4d": 29, "the rest": 2}, "shares_within_0.3_eV_of_the_conduction_band_bottom_percent": {"Cl 3p": 64, "Ag 4d": 34, "the rest": 2}, "shares_of_the_highest_filled_state_percent": {"Cl 3p": 69, "Ag 4d": 29, "the rest": 2}, "shares_of_the_lowest_empty_state_percent": {"Cl 3p": 61, "Ag 4d": 36, "the rest": 3}}, "structure": {"cell": {"a": 5.865, "b": 11.344, "c": 12.084}, "sites": [["Na", "4c", 0, 0.2615, 0.25], ["Ag", "8f", 0, 0.1533, 0.5563], ["Cl", "4c", 0, 0.769, 0.25], ["Cl", "8f", 0, 0.0521, 0.1245], ["Cl", "8f", 0, 0.343, 0.0375]], "relaxed_in": "r²SCAN+rVV10", "starting_structure": "a calculated one from the Alexandria database"}, "ground_state": {"method": "r²SCAN+rVV10", "program": "our DFT code", "energy_above_hull_meV_per_atom": 52, "magnetic_order": "antiferromagnetic"}, "notes_on_the_results": {"notes": ["The remaining notes are on the crystal's structure and ground state.", "In r²SCAN+rVV10, a gap as narrow as this crystal's is often half the real one, or less."]}, "run_times": {"this_property": ["Our DFT code, r²SCAN+rVV10 single point with density of states (16 atoms, 108 k-points, 605-point k-mesh for the density of states, spin-polarised): 3.8 min on 16 vCPUs (Intel Xeon)."]}}